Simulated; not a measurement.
{"formula": "YSiO2N", "space_group": "C2/c", "property": "point defect", "of": {"defect": "Eu on Y's site", "site": ["Y", "4a", 0, 0, 0]}, "method": {"name": "r²SCAN supercell at one k-point, searched from several starting structures in PBEsol, corrected for its size, and set against HSE06's band edges", "program": "VASP 6.6.1, with our DFT code for the band edges and the permittivity, and pydefect 0.10.1 for the correction", "known_error": "Levels of a 4f shell weren't checked against measurement, but in r²SCAN Eu's lay 1.1 and 2.9 eV nearer the valence band, in two crystals, than an empirical model of spectra puts them; formation energies were 0.5 eV off for Schottky and Frenkel pairs, nearly all in halides, and a like calculation of neutral oxygen vacancies was 0.8 eV off."}, "notes": ["Where Eu has a partly filled d or f shell, its levels are less sure, since r²SCAN misplaces such a shell. Spin–orbit coupling is left out, though it is strong in the f shell of Eu.", "The remaining notes are on the crystal's structure and ground state.", "The gap in r²SCAN is typically 20 to 30% too narrow, by our tests."], "caution": "Some of these results are doubtful; see the notes after them.", "structure": {"cell": {"a": 7.03, "b": 12.197, "c": 18.19, "beta": 90.86}, "sites": [["Y", "4a", 0, 0, 0], ["Y", "4e", 0, 0.0084, 0.25], ["Y", "4e", 0, 0.3186, 0.25], ["Y", "4e", 0, 0.6551, 0.25], ["Y", "8f", 0.0196, 0.3344, 0.5006], ["Si", "8f", 0.0798, 0.1722, 0.6288], ["Si", "8f", 0.205, 0.2106, 0.1211], ["Si", "8f", 0.2161, 0.4562, 0.125], ["O", "8f", 0.1383, 0.1535, 0.1982], ["O", "8f", 0.1435, 0.1555, 0.042], ["O", "8f", 0.1641, 0.4841, 0.7028], ["O", "8f", 0.1663, 0.483, 0.5465], ["O", "8f", 0.1942, 0.1769, 0.708], ["O", "8f", 0.1966, 0.175, 0.5516], ["N", "8f", 0.0421, 0.0524, 0.8732], ["N", "8f", 0.0538, 0.2888, 0.8746], ["N", "8f", 0.0966, 0.3355, 0.123]], "relaxed_in": "r²SCAN", "starting_structure": "a measured one from the Crystallography Open Database"}, "values": {"host_band_gap_eV": 5.77, "stable_charges": [1, 0, -1], "transition_levels": [{"charges": "+1/0", "above_valence_band_eV": 0.76, "below_conduction_band_eV": 5.01}, {"charges": "0/-1", "above_valence_band_eV": 3.36, "below_conduction_band_eV": 2.41}], "formation_energy_with_fermi_level_at_valence_band_top_eV": {"+1": -0.33, "0": 0.43, "-1": 3.79}, "formation_energy_with_fermi_level_in_mid_gap_eV": 0.43, "growth_for_these_energies": {"favours_the_defect": "most", "chemical_potentials_from_elements_at_0_K_eV": {"Eu": -2.43, "Y": -3.48}, "in_equilibrium_with": ["N₂ gas at 1000 K and 1 bar", "solid Y₂O₃ from the Materials Project", "solid Y₂SiO₅ from the Materials Project", "solid EuSi₂O₂N₂ from the Materials Project"]}, "unpaired_electrons": {"+1": 5, "0": 6, "-1": 7}, "capture_of_a_carrier": {"charge_before": -1, "captures": "hole", "zero_phonon_line_eV": 3.36, "relaxation_energy_eV": 0.86, "mean_phonon_energy_meV": 70, "huang_rhys_factor": 12.2, "classical_barrier_to_nonradiative_capture_eV": 1.82, "emission_peak_if_radiative_eV": 2.5, "emission_width_at_300_K_eV": 0.62}}, "ground_state": {"method": "r²SCAN", "program": "our DFT code", "energy_above_hull_meV_per_atom": 0, "magnetic_order": "none"}, "notes_on_the_results": {"notes": ["By its imaginary polar vibration the perfect crystal would distort at 0 K, and these numbers are for the undistorted form.", "Charges from +2 to −2 were calculated, in a supercell of 180 atoms whose images lie 12.2 Å apart. There, at one mean-value k-point, away from Γ, VASP relaxed 19 defect structures with PBEsol, and then, with r²SCAN, the best at each charge that the defect held. A relaxation stops, often at its first step in the second functional, once it is predicted to gain under 4 meV more in the first or 8 meV in the second, and that gain is counted. One that runs out of steps may have up to 50 meV left. The size correction (after Kumagai and Oba) uses a static permittivity taken as 11 to 32 by axis. In our DFT code's perturbation theory with r²SCAN a polar vibration is imaginary, at 31i cm⁻¹, so the crystal has no static permittivity of its own, and that vibration is taken as real and very soft. Of three sites it is on the one that is lowest at a charge of 0, by 0.13 and 0.17 eV in PBEsol. Its other charges were started only there, and on another site its levels may differ. Of the five sites that Y has, only three were calculated.", "Aligned by the mean electrostatic potential, HSE06's valence-band top lies 0.67 eV below r²SCAN's, and its conduction-band bottom 0.31 eV above r²SCAN's, whose gap is 4.80 eV with the supercell's settings. Unless it is said below, a deep level stays put while those edges move, so its depth changes by that edge's shift.", "At a charge of 0, with six unpaired electrons and 96% of the atoms' spin on one Eu, it has 6 O at 2.34 to 2.71 Å and 2 N at 2.44 Å, where Y had 6 O at 2.28 to 2.70 Å and 2 N at 2.42 Å. At a charge of −1, with seven unpaired electrons and 99% of the atoms' spin on one Eu, it has 6 O at 2.44 to 2.74 Å and 2 N at 2.53 Å, where Y had 6 O at 2.28 to 2.70 Å and 2 N at 2.42 Å. At a charge of +1, with five unpaired electrons and 86% of the atoms' spin on one Eu, it has 6 O at 2.32 to 2.69 Å and 2 N at 2.40 Å, where Y had 6 O at 2.28 to 2.70 Å and 2 N at 2.42 Å.", "At a charge of −1 the defect can capture a hole from the valence-band top, which frees 3.36 eV. The atoms then move, by 3.2 amu^½ Å in mass-weighted distance, and give 0.86 eV to phonons, so the emission peaks at 2.50 eV. Of that relaxation, 0.35 eV is the correction for the cell's size, mostly for the ions' polarisation beyond it. The motion and its forces are only those within the cell. By the forces that set off that motion, the phonons' mean energy is 70 meV, and so the Huang–Rhys factor is 12. That makes the band 0.58 eV wide at half its height in the cold, and 0.62 eV at 300 K. The two states' parabolas cross 1.8 eV up, which is the classical barrier to capture without light. Any error in HSE06's gap passes into these energies. Stiff modes rule the phonons' mean energy, so the Huang–Rhys factor is a lower bound. This isn't the light of a transition within Eu's own d or f shells, which wasn't calculated. The hole is taken from its band's edge, though by this method it first traps itself in this crystal, by 0.83 eV, which would lower the zero-phonon line by as much. In our tests in GaN, this method's emission peaks were 0.15 to 0.9 eV too low.", "N₂ and O₂ are taken as no richer than at 1000 K and 1 bar, and all else is at 0 K. With the Fermi level less than 0.33 eV above the valence-band top, or less than 1.98 eV below the conduction-band bottom, its energy is below zero, so it would form until it had pushed the Fermi level back.", "By this method, the last hole at a charge of +1 is bound hardly more deeply, if at all, than one that traps itself in the perfect crystal, which gains 0.83 eV with its self-interaction avoided. So it may belong or pass to the host, and that charge may not be stable. Each charge's spin was set by Hund's rule. An electron that might trap itself beside it wasn't sought. Only the nearest neighbours are listed, so longer bonds may be left out. HSE06 often makes so wide a gap too narrow, by a few tenths of an eV or, in the widest, by over 2 eV, so levels may lie further from one edge or both than is given, and one just inside the true gap may be missed. The edges' error also passes into the formation energies of charged states, and of those with a shallow or localised carrier."]}, "run_times": {"this_property": ["Our DFT code, r²SCAN single point (60 atoms, 12 k-points): 6 s on 16 vCPUs (AMD EPYC).", "Our DFT code, HSE06 single point with band energies (60 atoms, 9 k-points, bands at 4 k-points): 9.0 min on 16 vCPUs (AMD EPYC).", "Our DFT code, r²SCAN single point with band energies (60 atoms, 30 k-points, bands at 4 k-points): 13 s on 16 vCPUs (AMD EPYC).", "Our DFT code, r²SCAN DFPT Γ-point phonons, permittivity and Born charges with their ground state (60 atoms, 12 k-points, further k-points of its own for the field's response): 3.6 min on 16 vCPUs (AMD EPYC).", "pydefect, finite-size charge corrections, 17 runs: 2 to 4 s each on 4 vCPUs, summing to 50 s.", "Its runs, timed or not, include those on the perfect crystal, and any on an element, but not those behind its hull of competing phases."]}}